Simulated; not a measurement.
{"formula": "LaB3O6", "space_group": "C2/c", "property": "doping limits", "method": {"name": "r²SCAN supercells of the charged native defects, at one k-point, corrected for their size, and set against HSE06's band edges", "program": "VASP 6.6.1, with our DFT code for the band edges and the permittivity, and pydefect 0.10.1 for the correction", "known_error": "Where two crystals' limits differed by 0.75 eV or more, the one with the lower value had reached the higher measured carrier density in 26 of 26 p-type pairs, mostly against three oxides, and 36 of 47 n-type ones, and in wide gaps the limits can be too hopeful by 0.7 eV or more."}, "notes": ["The limits are from vacancies of La, B and O; interstitial La, B and O; the antisites O on La, O on B, La on O and B on O. Net charges are in brackets, with any spin. With its electrons paired, each is taken at its usual charges, or, if it has none, at growing charges of both signs, up to one that is too great for it, and beyond 4 only as far as its ions' full charges lead. Unpaired electrons are tried where one of those states has a level for them. A listed state needn't be the defect's stable one anywhere in the gap, and at a high charge may include carriers that the host traps beside it. The supercell has 80 atoms, and its images lie 9.9 Å apart. There, at one mean-value k-point, away from Γ, VASP relaxed 114 defect structures with PBEsol, and then, with r²SCAN, each defect's best at each charge that it held. A relaxation stops, often at its first step in the second functional, once it is predicted to gain under 4 meV more in the first or 8 meV in the second, and that gain is counted. One that runs out of steps may have up to 50 meV left. The size correction (after Kumagai and Oba) uses a static permittivity of 8.1 to 9.5 by axis.", "A limit is the Fermi level at which the first of these native defects costs nothing, and says nothing of whether a dopant dissolves or is shallow.", "The remaining notes are on the crystal's structure and ground state.", "The gap in r²SCAN is typically 20 to 30% too narrow, by our tests."], "caution": "Some of these results are doubtful; see the notes after them.", "structure": {"cell": {"a": 9.943, "b": 8.177, "c": 6.515, "beta": 127.09}, "sites": [["La", "4e", 0, 0.1994, 0.25], ["B", "4e", 0, 0.7784, 0.25], ["B", "8f", 0.2264, 0.4304, 0.08], ["O", "8f", 0.1029, 0.3123, 0.9893], ["O", "8f", 0.1062, 0.1142, 0.7163], ["O", "8f", 0.2012, 0.4162, 0.4957]], "relaxed_in": "r²SCAN", "starting_structure": "a measured one from the Crystallography Open Database"}, "values": {"host_band_gap_eV": 7.39, "p_type_limit_above_valence_band_eV": 1.3, "n_type_limit_below_conduction_band_eV": 2.34, "growth_for_these_limits": "the best for each doping", "are_only_lower_bounds": true}, "ground_state": {"method": "r²SCAN", "program": "our DFT code", "energy_above_hull_meV_per_atom": 7, "magnetic_order": "none"}, "notes_on_the_results": {"notes": ["Aligned by the mean electrostatic potential, HSE06's valence-band top lies 0.85 eV below r²SCAN's, and its conduction-band bottom 1.03 eV above r²SCAN's, whose gap is 5.52 eV with the supercell's settings. The chemical potentials are bounded by the crystal's competing phases, calculated in our DFT code with r²SCAN at 0 K, and by O₂ at 1000 K and 1 bar, with free energies from CODATA and the NIST-JANAF tables. Any lower form of its own formula is ignored. These energies put the crystal 7 meV per atom above its competing phases of other formulas, which is within the functional's error, so it is taken as level with them, which narrows the chemical potentials' range or fixes them.", "p-type limit: 1.30 eV, counted from the valence-band top into the gap. With the Fermi level there, the O vacancy (2+) costs nothing. This is with chemical potentials, counted from the elements at 0 K, of −8.50 eV for La, −4.92 eV for B and −1.10 eV for O, in equilibrium with O₂ gas at 1000 K and 1 bar, solid LaBO₃ from the Materials Project and solid La₄B₁₄O₂₇ from the Materials Project.", "In that growth, with the Fermi level at the valence-band top, the formation energies, in the order in which the donors would pin it, are −2.60 eV for the O vacancy (2+), −1.15 eV for interstitial B (3+), −1.52 eV for B on O (5+), −1.39 eV for La on O (5+), −0.52 eV for interstitial La (3+), 0.50 eV for B on O (4+, spin 1/2), 1.31 eV for La on O (4+, spin 1/2), 1.42 eV for B on O (3+), 3.84 eV for La on O (3+), 3.12 eV for interstitial B (2+, spin 1/2), 3.69 eV for interstitial La (2+, spin 1/2), 1.89 eV for the O vacancy (+, spin 1/2), 5.20 eV for B on O (2+, spin 1/2), 7.94 eV for La on O (2+, spin 1/2), 4.42 eV for O on B (+), 8.65 eV for B on O (+), 9.77 eV for O on La (+, spin 1) and 12.17 eV for La on O (+). For O on B (3+), a lower form of B on O (+) and a lower form of B on O (5+) there is only a rough estimate from PBEsol, by which each would pin the Fermi level later. Around the O vacancy (2+), its 2 nearest B (at first 1.41 to 1.49 Å away) move about 0.45 Å outwards.", "n-type limit: 2.34 eV, counted from the conduction-band bottom into the gap. With the Fermi level there, interstitial O (2−) costs nothing. This is with chemical potentials, counted from the elements at 0 K, of −3.75 eV for La, −0.17 eV for B and −4.27 eV for O, in equilibrium with solid LaBO₃ from the Materials Project, solid La₄B₁₄O₂₇ from the Materials Project and solid B₆O from the Materials Project.", "In that growth, with the Fermi level at the conduction-band bottom, the formation energies, in the order in which the acceptors would pin it, are −4.68 eV for interstitial O (2−), −6.00 eV for the B vacancy (3−), −7.81 eV for O on B (5−), −4.55 eV for the La vacancy (3−), −4.86 eV for O on B (4−, spin 1/2), −1.80 eV for B on O (3−), −1.12 eV for the B vacancy (2−, spin 1/2), −0.49 eV for B on O (2−, spin 1/2), −0.11 eV for O on B (3−), 0.75 eV for the La vacancy (2−, spin 1/2), 1.59 eV for O on La (3−), 0.63 eV for interstitial O (−, spin 1/2), 4.45 eV for La on O (4−, spin 1/2), 1.80 eV for B on O (−), 3.83 eV for O on B (2−, spin 1/2), 6.45 eV for La on O (3−, spin 1), 5.85 eV for O on La (2−, spin 1/2), 6.96 eV for La on O (2−, spin 1/2), 8.07 eV for La on O (−), 8.16 eV for O on B (−) and 10.74 eV for O on La (−). For a lower form of O on La (3−), O on La (5−), a lower form of O on B (3−), a lower form of O on B (5−), a lower form of La on O (−), a lower form of La on O (3−, spin 1) and a lower form of B on O (3−) there is only a rough estimate from PBEsol, by which each would pin the Fermi level later. Interstitial O (2−) has 2 B at 1.46 to 1.51 Å, and one O atom has moved 0.8 Å away from it.", "HSE06 often falls short in a gap this wide. DD-RSH-CAM, a hybrid whose exact exchange follows the crystal's screening in r²SCAN, puts the band edges 9.6 eV apart, by our DFT code and without spin–orbit coupling. In oxides that is often 0.5 eV or more too wide. With its edges in place of HSE06's, the same defects would give a p-type limit of 2.71 eV and an n-type limit of 3.18 eV. That can't be trusted across so large a difference, but the limits from HSE06 are probably too hopeful.", "O on La (3+) and O on La (2+) are left out, since each doesn't hold that charge here, and takes electrons from the valence band or from distant atoms. Whether a defect holds a charge was tested only in PBEsol or r²SCAN, so a state that is left out might be held with the Fermi level between r²SCAN's band edge and HSE06's. One of the runs for each of O on La (5−) and O on B (5−) gave no usable energy, so a cheaper form may have been missed. A hole or an electron in a wide orbital that is made of a band's own states is taken to move with that band's edge from r²SCAN to HSE06. The formation energies above include that change, which is 1.69 eV for O on La (+, spin 1).", "Another form of this crystal is 5 meV per atom lower, so this one may be unstable to a distortion that this supercell can't hold."]}, "run_times": {"this_property": ["Our DFT code, r²SCAN single point (20 atoms, 48 k-points): 12 s on 4 vCPUs (AMD EPYC).", "Our DFT code, HSE06 single point with band energies (20 atoms, 3×3×3 k-mesh, bands at 2 k-points): 50 s on 16 vCPUs (AMD EPYC).", "Our DFT code, r²SCAN single point with band energies (20 atoms, 100 k-points, bands at 4 k-points): 13 s on 4 vCPUs (AMD EPYC).", "Our DFT code, r²SCAN DFPT Γ-point phonons, permittivity and Born charges with their ground state (20 atoms, 48 k-points, further k-points of its own for the field's response): 25 s on 16 vCPUs (AMD EPYC).", "pydefect, finite-size charge corrections, 153 runs: 2 to 3 s each on 4 vCPUs, summing to 6.0 min.", "Our DFT code, r²SCAN DFPT permittivity and Born charges with their ground state (20 atoms, 48 k-points, further k-points of its own for the field's response): 9 s on 16 vCPUs (AMD EPYC).", "Our DFT code, RPA@r²SCAN dielectric matrix at one q-point with its ground state (20 atoms, 3 k-points, 881 empty bands, 150 eV screening cutoff): 17 s on 16 vCPUs (AMD EPYC).", "Our DFT code, DD-RSH-CAM single point (20 atoms, 3×3×3 k-mesh): 39 s on 16 vCPUs (AMD EPYC).", "Our DFT code, DD-RSH-CAM's screened stand-in single point with band energies (20 atoms, 3×3×3 k-mesh, bands at 2 k-points): 55 s on 16 vCPUs (AMD EPYC).", "Its runs, timed or not, include those on the perfect crystal, and any on an element, but not those behind its hull of competing phases."]}}